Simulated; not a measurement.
{"formula": "CsRb2AlS3", "space_group": "C2/m", "property": "relaxed structure and formation energy", "method": {"name": "r²SCAN+rVV10", "program": "dft"}, "notes": ["A learned potential took the relaxation's first steps, and DFT finished it. No distortion of lower symmetry was looked for, except any that an order of spins or orbitals brings, so the crystal may be unstable against one.", "The hull is built from a list of measured and predicted phases of these elements, in the same method. Most of those were relaxed by a learned potential and then loosely by DFT, which in a few left the potential's cell as it was.", "A label such as Rb1 counts that element's sites, in the structure's order.", "The formation energy is relative to bcc Cs, bcc Rb, fcc Al and orthorhombic S₈.", "Our list of phases has no other structure of this formula, so none was compared.", "The gap in r²SCAN+rVV10 is typically 20 to 30% too narrow, by our tests."], "structure": {"cell": {"a": 8.644, "b": 13.082, "c": 8.068, "beta": 105.12}, "sites": [["Cs", "4g", 0, 0.2225, 0], ["Rb", "4h", 0, 0.3214, 0.5], ["Rb", "4i", 0.1123, 0, 0.356], ["Al", "4i", 0.3458, 0, 0.844], ["S", "4i", 0.3817, 0, 0.1396], ["S", "8j", 0.2218, 0.1386, 0.7135]], "relaxed_in": "r²SCAN+rVV10", "before_relaxation": {"source": "a calculated one, made by putting other elements into a structure from the Materials Project or the Crystallography Open Database and relaxing it with the learned potential PET-OMat", "space_group": "C2/m", "cell": {"a": 8.855, "b": 13.738, "c": 7.997, "beta": 104.94}, "sites": [["Cs", "4g", 0, 0.2336, 0], ["Rb", "4h", 0, 0.3161, 0.5], ["Rb", "4i", 0.1112, 0, 0.3516], ["Al", "4i", 0.3447, 0, 0.8466], ["S", "4i", 0.39, 0, 0.1478], ["S", "8j", 0.2203, 0.1336, 0.7177]]}}, "values": {"formation_energy_eV_per_atom": -1.502, "energy_above_hull_meV_per_atom": 0, "cohesive_energy_eV_per_atom": 3.7, "band_gap_eV": 3.26, "gap_is_direct": true, "least_direct_gap_eV": 3.26, "density_g_per_cm3": 3.22, "volume_Å3_per_atom": 31.46, "magnetic_order": "none", "dimensions_of_bonding": 3, "is_polar": false, "nearest_neighbours_Å": {"Al–S": 2.23, "Rb–S": 3.25, "Cs–S": 3.4}, "neighbours": {"Cs": "8 S (4 at 3.40 to 3.54 and 4 at 4.01 to 4.32 Å), 2 Al at 3.96 Å and 4 Rb (2 at 4.03 and 2 at 4.24 Å)", "Rb1": "6 S (2 at 3.26, 2 at 3.34 and 2 at 3.66 Å)", "Rb2": "5 S (1 at 3.25 and 4 at 3.33 Å)", "Al": "4 S (2 at 2.23 and 2 at 2.32 Å) [AlS₄ tetrahedron, angles 95 to 114°]", "S1": "2 Al at 2.32 Å (85° apart), 3 Rb (1 at 3.25 and 2 at 3.66 Å) and 4 Cs (2 at 4.01 and 2 at 4.32 Å)", "S2": "1 Al at 2.23 Å, 4 Rb (1 at 3.26, 2 at 3.33 and 1 at 3.34 Å) and 2 Cs at 3.40 and 3.54 Å"}, "shortest_distances_of_other_pairs_Å": {"Al–Al": 3.15, "Rb–Rb": 3.39, "Rb–Al": 3.87}, "lowest_mixture_of_other_formulas": [{"formula": "Rb3AlS3", "space_group": "C2/m", "share_of_atoms": 0.667, "formation_energy_eV_per_atom": -1.49, "structure_is_by_analogy": true}, {"formula": "Cs3AlS3", "space_group": "P2_1/c", "share_of_atoms": 0.333, "formation_energy_eV_per_atom": -1.524, "structure_is_by_analogy": true}], "energy_above_that_mixture_meV_per_atom": 0}, "notes_on_the_results": {"notes": ["Through its 4 S, Al shares an edge with 1 Al. That count leaves out Cs and Rb.", "No moments survive from a start with parallel spins.", "The band gap is direct, at Γ."], "on_the_method": {"known_error": "On compounds with a large volume per atom in our tests, it missed measured formation enthalpies by 0.06 eV per atom and volumes by 1.7% on average. Its competing phases and elements may have used any of our builds. Put on one zero, their energies agreed within 0.13 meV per atom in nine of ten, but about one magnetic run in fifty ended in another state."}}, "run_times": {"relaxation_and_ground_state": ["The learned potential PET-MAD, first guess at the structure, which DFT may not use (14 atoms): 13 s on 4 vCPUs (AMD EPYC).", "r²SCAN+rVV10 single point, 2 runs (14 atoms): 8 s (84 k-points) and 9 s (3×3×3 k-mesh, spin-polarised) on 16 vCPUs (Intel Xeon).", "r²SCAN+rVV10 relaxation (14 atoms, 3×3×3 k-mesh, 5 steps): 5 s on 16 vCPUs (AMD EPYC).", "r²SCAN+rVV10 single point with band energies (14 atoms, 3×3×3 k-mesh, bands at 44 k-points): 8 s on 16 vCPUs (Intel Xeon).", "r²SCAN+rVV10 single point with band energies (14 atoms, 3×3×3 k-mesh, bands at 5 k-points): 10 s on 4 vCPUs (Intel Xeon).", "Together these used 9.5 vCPU-minutes."]}}